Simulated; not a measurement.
{"formula": "LiSnSbS4", "space_group": "Imma", "property": "relaxed structure and formation energy", "method": {"name": "r²SCAN", "program": "dft", "known_error": "On compounds other than oxides and halides in our tests, it missed measured formation enthalpies by 0.06 eV per atom and volumes by 1.6% on average. Its competing phases and elements may have used any of our builds. Put on one zero, their energies agreed within 0.13 meV per atom in nine of ten, but about one magnetic run in fifty ended in another state."}, "notes": ["A learned potential took the relaxation's first steps, and DFT finished it. No distortion of lower symmetry was looked for, except any that an order of spins or orbitals brings, so the crystal may be unstable against one.", "The values with spin–orbit coupling rest on a further run, with no atom moved. All the others leave it out.", "The hull is built from a list of measured and predicted phases of these elements, in the same method. Most of those were relaxed by a learned potential and then loosely by DFT, which in a few left the potential's cell as it was.", "A label such as S1 counts that element's sites, in the structure's order.", "Our list of phases has no other structure of this formula, so none was compared."], "caution": "Some of these results are doubtful; see the notes after them.", "values": {"formation_energy_eV_per_atom": -0.625, "energy_above_hull_meV_per_atom": 40, "cohesive_energy_eV_per_atom": 3.37, "band_gap_eV": 0.13, "gap_is_direct": false, "least_direct_gap_eV": 1.02, "density_g_per_cm3": 3.82, "volume_Å3_per_atom": 23.32, "magnetic_order": "none", "formation_energy_with_spin_orbit_eV_per_atom": -0.617, "band_gap_with_spin_orbit_eV": 0.13, "least_direct_gap_with_spin_orbit_eV": 1.01, "dimensions_of_bonding": 3, "is_polar": false, "nearest_neighbours_Å": {"Li–S": 2.42, "Sn–S": 2.54, "Sb–S": 2.74}, "neighbours": {"Li": "4 S (2 at 2.42 and 2 at 2.57 Å) [LiS₄ tetrahedron, angles 104 to 112°]", "Sn": "6 S (2 at 2.54 and 4 at 2.61 Å) [SnS₆ octahedron, angles 86 to 94°]", "Sb": "6 S (4 at 2.74 and 2 at 2.76 Å) [SbS₆ octahedron, angles 83 to 97°]", "S1": "1 Li at 2.57 Å, 2 Sn at 2.61 Å and 1 Sb at 2.76 Å", "S2": "1 Li at 2.42 Å, 1 Sn at 2.54 Å and 2 Sb at 2.74 Å"}, "shortest_distances_of_other_pairs_Å": {"Sn–Sn": 3.81, "Sn–Sb": 3.87, "Sb–Sb": 3.91}, "lowest_mixture_of_other_formulas": [{"formula": "Li2SnS3", "space_group": "Cc", "share_of_atoms": 0.429, "formation_energy_eV_per_atom": -1.052, "structure_is_by_analogy": true}, {"formula": "Sb2S3", "space_group": "Pnma", "share_of_atoms": 0.357, "formation_energy_eV_per_atom": -0.304, "structure_is_from": "the Materials Project"}, {"formula": "SnS2", "space_group": "P-3m1", "share_of_atoms": 0.214, "formation_energy_eV_per_atom": -0.492, "structure_is_from": "the Materials Project"}], "energy_above_that_mixture_meV_per_atom": 40}, "structure": {"cell": {"a": 7.618, "b": 7.829, "c": 10.95}, "sites": [["Li", "4e", 0, 0.25, 0.618], ["Sn", "4c", 0.25, 0.25, 0.25], ["Sb", "4a", 0, 0, 0], ["S", "8h", 0, 0.0224, 0.2517], ["S", "8i", 0.2497, 0.25, 0.0178]], "relaxed_in": "r²SCAN", "before_relaxation": {"source": "a calculated one from the Alexandria database", "space_group": "Imma", "cell": {"a": 7.691, "b": 7.898, "c": 10.969}, "sites": [["Li", "4e", 0, 0.25, 0.6181], ["Sn", "4c", 0.25, 0.25, 0.25], ["Sb", "4a", 0, 0, 0], ["S", "8h", 0, 0.0224, 0.2523], ["S", "8i", 0.2478, 0.25, 0.0162]]}}, "notes_on_the_results": {"notes": ["With a gap as narrow as this crystal's, r²SCAN can put the wrong valley lowest, as it does in Ge.", "Through its 4 S, Li shares corners with 6 Sn and 6 Sb. Through its 6 S, Sn shares edges with 2 Sn and 4 Sb, and corners with 6 Li. Through its 6 S, Sb shares edges with 4 Sn and 2 Sb, and corners with 6 Li.", "The formation energy is relative to bcc Li, grey Sn, rhombohedral Sb and orthorhombic S₈.", "The Li₂SnS₃ in the mixture lies 8 meV per atom below a measured form, which is in space group C2/c (COD 4002128).", "No moments survive from a start with parallel spins.", "The band gap is indirect, from the zone-boundary point k = (0, 0, 1) to Γ. The least direct gap lies at the zone-boundary point k = (0, 0, 1). Here k is in the reciprocal axes of the conventional cell.", "In r²SCAN, a gap as narrow as this crystal's is often half the real one, or less."]}, "run_times": {"relaxation_and_ground_state": ["The learned potential PET-MAD, first guess at the structure, which DFT may not use (14 atoms): 10 s on 4 vCPUs (Intel Xeon).", "r²SCAN single point, 5 runs (14 atoms): from 10 s (48 k-points, light settings) to 19 s (5×5×5 k-mesh) on 4 vCPUs (Intel Xeon), summing to 70 s.", "r²SCAN relaxation (14 atoms, 4×4×4 k-mesh, 5 steps): 9 s on 16 vCPUs (Intel Xeon).", "r²SCAN single point with band energies (14 atoms, 4×4×4 k-mesh, bands at 93 k-points): 15 s on 16 vCPUs (Intel Xeon).", "r²SCAN single point with band energies (14 atoms, 4×4×4 k-mesh, bands at 22 k-points): 28 s on 4 vCPUs (Intel Xeon).", "r²SCAN+SOC single point with band energies (14 atoms, 48 k-points, bands at 11 k-points): 13 s on 16 vCPUs (Intel Xeon).", "Together these used 17 vCPU-minutes."]}}